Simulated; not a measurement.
{"formula": "Na3AlO3", "space_group": "P2_1/c", "property": "orbital make-up of the electronic states", "method": {"name": "r²SCAN, with Löwdin's projections of the states", "program": "our DFT code", "known_error": "In our tests on 61 crystals, our DFT code and VASP agreed within 0.05 eV on a centre and 1 point on a share nine times in ten, but another choice of orbitals often changes a share by 10 to 60% of itself, and typically moves a centre by 0.1 eV, or by 0.3 for an early metal's d and 0.7 for a metal's p."}, "notes": ["Our DFT code projects the states on free atoms' orbitals, made orthogonal by Löwdin's method, and our own script averages over energy, so counts and shares are approximate.", "A shell's centre is the mean energy of the middle 80% of its filled states, over all its element's atoms, and its marks are the means around their 10% and 90% points. Its count includes its share of the bonds, so a formally empty shell has one too.", "What a shell has below the lowest energy that is counted, as in the 2s bands of N, O and F, is left out, so its count can be short.", "Energies are from the valence-band top, and states are counted down to −12 eV. A shell may have gaps between its marks, so its centre is a mean and needn't be a level. Weight in a distant band can pull a mark far out, and the centre too.", "The shares of the highest filled and the lowest empty state are means over any states that are degenerate with them. Those within 0.3 eV can differ, since a flatter band nearby can outweigh that state.", "The remaining notes are on the crystal's structure and ground state.", "The gap in r²SCAN is typically 20 to 30% too narrow, by our tests."], "caution": "Some of these results are doubtful; see the notes after them.", "structure": {"cell": {"a": 6.322, "b": 6.004, "c": 9.596, "beta": 93.41}, "sites": [["Na", "4e", 0.0783, 0.122, 0.1569], ["Na", "4e", 0.365, 0.1698, 0.9168], ["Na", "4e", 0.3696, 0.7086, 0.8116], ["Al", "4e", 0.1627, 0.5885, 0.0653], ["O", "4e", 0.1156, 0.0521, 0.3989], ["O", "4e", 0.2544, 0.6436, 0.5355], ["O", "4e", 0.3132, 0.0548, 0.6913]], "relaxed_in": "r²SCAN", "starting_structure": "a calculated one from the Alexandria database"}, "values": {"filled_shells": {"Al 3p": {"electrons_per_atom": 0.8, "centre_eV": -2.47, "lower_mark_eV": -3.4, "upper_mark_eV": -1.1}, "O 2p": {"electrons_per_atom": 5.3, "centre_eV": -1.44, "lower_mark_eV": -3.5, "upper_mark_eV": -0.2}}, "shares_within_0.3_eV_of_the_valence_band_top_percent": {"O 2p": 97, "the rest": 3}, "shares_within_0.3_eV_of_the_conduction_band_bottom_percent": {"O 2p": 3, "the rest": 96}, "shares_of_the_highest_filled_state_percent": {"O 2p": 98, "the rest": 2}, "shares_of_the_lowest_empty_state_percent": {"the rest": 100}}, "ground_state": {"method": "r²SCAN", "program": "our DFT code", "energy_above_hull_meV_per_atom": 25, "magnetic_order": "none"}, "notes_on_the_results": {"notes": ["The rest of the states lies in shells that aren't named, such as most elements' outer s, or in no orbital, as between the atoms. At the conduction-band bottom it is so large that the named shells are a poor description. Most metals' empty p shells aren't projected on, so their neighbours' counts and shares take in part of that weight."]}, "run_times": {"this_property": ["Our DFT code, r²SCAN single point with density of states (28 atoms, 48 k-points, 486-point k-mesh for the density of states): 40 s on 16 vCPUs (Intel Xeon)."]}}